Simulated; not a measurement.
{"formula": "NaSr2PuO6", "space_group": "P2_1/c", "property": "relaxed structure and formation energy", "method": {"name": "r²SCAN", "program": "dft", "known_error": "On compounds of Pa to Cm in our tests, with or without rVV10, it missed over 50 measured formation enthalpies by 0.07 to 0.08 eV per atom and 147 volumes by 2.2% on average."}, "notes": ["A learned potential took the relaxation's first steps, and DFT finished it. No distortion of lower symmetry was looked for, except any that an order of spins or orbitals brings, so the crystal may be unstable against one.", "The values with spin–orbit coupling rest on a further run, with no atom moved and the spins started along c. All the others leave it out. With Pa to Cm we haven't tested the coupling's effect on the formation energy against measurement, and it can differ much between functionals and between programs.", "The hull is built from a list of measured and predicted phases of these elements, in the same method. Most of those were relaxed by a learned potential and then loosely by DFT, which in a few left the potential's cell as it was.", "In our tests the cohesive energies of Th to Cm missed by up to 1 eV per atom.", "The density takes Pu's mass number as 244.", "A label such as O1 counts that element's sites, in the structure's order.", "The formation energy is relative to bcc Na, fcc Sr (ferromagnetic in r²SCAN, unlike the real metal; the moments lower that metal by about 8 meV per Sr atom), distorted δ-Pu (not its usual form, antiferromagnetic in r²SCAN, unlike the real metal) and O₂ molecules.", "Our list of phases has no other structure of this formula, so none was compared.", "A partly filled 5f shell has several states in r²SCAN, and a calculation can end in one that is up to 0.1 eV per atom above the lowest, with another gap and another ranking of the magnetic orders.", "The moments on plutonium are the spins alone, without the orbital moment, which opposes the spin and is usually as large or larger. The real moments on plutonium, and their order, may be quite different, or they may vanish.", "Plutonium has no stable isotope, so this crystal is radioactive.", "With spin–orbit coupling a gap in r²SCAN is usually too narrow, so it needn't be nearer the real one than the gap without.", "r²SCAN can choose the wrong magnetic order, or give one to a crystal that really has none."], "caution": "Some of these results are doubtful; see the notes after them.", "values": {"formation_energy_eV_per_atom": -2.792, "energy_above_hull_meV_per_atom": 0, "cohesive_energy_eV_per_atom": 5.29, "band_gap_eV": 2.19, "gap_is_direct": false, "least_direct_gap_eV": 2.34, "density_g_per_cm3": 6.09, "volume_Å3_per_atom": 14.67, "magnetic_order": "ferromagnetic", "kind_of_order_is_decided_in_this_method": false, "net_moment_μB_per_formula_unit": 1.0, "formation_energy_with_spin_orbit_eV_per_atom": -2.86, "band_gap_with_spin_orbit_eV": 1.67, "dimensions_of_bonding": 3, "is_polar": false, "nearest_neighbours_Å": {"Pu–O": 1.99, "Na–O": 2.34, "Sr–O": 2.49}, "neighbours": {"Na": "6 O (2 at 2.34, 2 at 2.35 and 2 at 2.39 Å) [NaO₆ octahedron, angles 85 to 95°]", "Sr": "8 O at 2.49 to 3.03 Å [1 more O at 3.48 Å]", "Pu": "6 O (2 at 1.99, 2 at 2.00 and 2 at 2.01 Å) [PuO₆ octahedron]", "O1": "1 Pu at 2.00 Å, 1 Na at 2.35 Å and 3 Sr (1 at 2.53, 1 at 2.81 and 1 at 2.87 Å)", "O2": "1 Pu at 2.01 Å, 1 Na at 2.39 Å and 3 Sr (1 at 2.52, 1 at 2.73 and 1 at 3.03 Å)", "O3": "1 Pu at 1.99 Å, 1 Na at 2.34 Å and 2 Sr at 2.49 and 2.55 Å"}, "shortest_distances_of_other_pairs_Å": {"Na–Sr": 3.39, "Sr–Pu": 3.42}, "lowest_mixture_of_other_formulas": [{"formula": "Sr2PuO5", "space_group": "P2_1/c", "share_of_atoms": 0.64, "formation_energy_eV_per_atom": -3.071, "structure_is_by_analogy": true}, {"formula": "Na5PuO6", "space_group": "C2/m", "share_of_atoms": 0.24, "formation_energy_eV_per_atom": -2.166, "structure_is_by_analogy": true}, {"formula": "SrO2", "space_group": "C2/c", "share_of_atoms": 0.12, "formation_energy_eV_per_atom": -2.097, "structure_is_from": "OQMD"}], "energy_above_that_mixture_meV_per_atom": -55}, "structure": {"cell": {"a": 5.857, "b": 6.051, "c": 10.084, "beta": 124.8}, "sites": [["Na", "2a", 0, 0, 0], ["Sr", "4e", 0.2324, 0.0535, 0.7463], ["Pu", "2d", 0.5, 0, 0.5], ["O", "4e", 0.1791, 0.1816, 0.4561], ["O", "4e", 0.2629, 0.7283, 0.4402], ["O", "4e", 0.3713, 0.0409, 0.2714]], "relaxed_in": "r²SCAN", "before_relaxation": {"source": "a calculated one from the Alexandria database", "space_group": "P2_1/c", "cell": {"a": 5.917, "b": 6.133, "c": 10.218, "beta": 124.62}, "sites": [["Na", "2a", 0, 0, 0], ["Sr", "4e", 0.2299, 0.054, 0.7449], ["Pu", "2d", 0.5, 0, 0.5], ["O", "4e", 0.1787, 0.1803, 0.455], ["O", "4e", 0.2601, 0.7306, 0.4346], ["O", "4e", 0.3797, 0.0471, 0.2741]]}}, "notes_on_the_results": {"notes": ["The lowest orders that were compared lie within 1 meV per magnetic atom of each other, so in this method the crystal would order only below about 10 K, if at all, unless other pairs of spins couple more strongly.", "Through its 6 O, Na shares faces with 2 Sr, edges with 4 Sr, and corners with 2 Sr and 6 Pu. Through its 8 O, Sr shares faces with 1 Na and 1 Pu, edges with 2 Na, 4 Sr and 2 Pu, and corners with 1 Na, 6 Sr and 1 Pu. Through its 6 O, Pu shares faces with 2 Sr, edges with 4 Sr, and corners with 6 Na and 2 Sr.", "The SrO₂ in the mixture lies 9 meV per atom below a measured form, which is in space group I4/mmm (COD 1010114).", "The relaxed crystal is itself among the listed phases, one from Alexandria.", "The magnetic order is undecided, since the lowest states are too close to rank with confidence.", "The gap depends on the order: in r²SCAN and on the same k-points, another state, with opposed spins and no net moment, has a gap that is 0.08 eV wider.", "The band gap runs from the top of the valence bands at the zone-boundary point k = (0.5, 0, 0) in the minority spin to the bottom of the conduction bands at Γ in the other. The least direct gap within one spin lies at the zone-boundary point k = (0.5, 0, 0). r²SCAN puts the filled 5f levels of plutonium too high and the empty ones too low, so the real gap may be much wider than r²SCAN's, as it was by 1.5 to 2 eV in our tests of three dioxides. Here k is in the reciprocal axes of the conventional cell."]}, "run_times": {"relaxation_and_ground_state": ["The learned potential PET-OMat, first guess at the structure, which DFT may not use (20 atoms): 11 s on 4 vCPUs (AMD EPYC).", "r²SCAN single point, 7 runs (20 atoms): from 14 s (24 k-points, light settings) to 89 s (36 k-points, spin-polarised) on 4 vCPUs (Intel Xeon), summing to 5.5 min.", "r²SCAN single point, 18 runs (spin-polarised): from 14 s (40 atoms, 12 k-points, light settings) to 3.0 min (40 atoms, 80 k-points) on 16 vCPUs, summing to 17 min.", "r²SCAN relaxation (20 atoms, 36 k-points, spin-polarised, 8 steps): 84 s on 16 vCPUs (Intel Xeon).", "r²SCAN single point with band energies, 4 runs (20 atoms, spin-polarised): from 20 s (24 k-points, bands at 14 k-points) to 98 s (160 k-points, bands at 37 k-points) on 16 vCPUs, summing to 3.2 min.", "r²SCAN+SOC single point with band energies, 2 runs (20 atoms, 24 k-points): 86 s (bands at 14 k-points) and 12 min (with a search for the band edges over many further k-points) on 16 vCPUs (Intel Xeon).", "Together these used 9.7 vCPU-hours."]}}